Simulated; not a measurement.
{"formula": "GaAsO4", "space_group": "P3_121", "property": "relaxed structure and ground state", "method": {"name": "PBE0", "program": "dft", "in_general": "The crystal is relaxed with density functional theory in a plane-wave PAW code, using PBE0, a hybrid functional with a quarter of exact exchange, with spin. DFT starts from a learned potential's guess (PET-MAD or PET-OMat) where that lies near the starting structure, and from the starting structure too where the guess goes far. A few collinear magnetic orders are tried wherever a moment survives, and the relaxation keeps the starting symmetry unless such an order lowers it. All this is at 0 K, for perfectly ordered crystals, without zero-point energy, spin–orbit coupling, a Hubbard U or long-range dispersion forces. Here r²SCAN relaxes each crystal first and searches its magnetic orders. PBE0 then relaxes it again on a coarser k-mesh, and its energy is corrected to the usual mesh by the change that r²SCAN shows between the two. In HSE06, where we tested it, that leaves an error of about 2 meV per atom in an insulator, and up to 20 in a metal. Where both functionals give a crystal no moments and a gap of over 0.15 eV, and r²SCAN shows that the coarser mesh displaces its structure, that is corrected in the same way."}, "values": {"volume_Å3_per_atom": 14.29, "density_g_per_cm3": 4.04, "formation_energy_eV_per_atom": -1.585, "band_gap_eV": 6.2, "least_direct_gap_eV": 6.3, "magnetic_order": "none"}, "structure": {"cell": {"a": 5.085, "c": 11.491}, "sites": [["Ga", "3a", 0.4559, 0, "1/3"], ["As", "3b", 0.4552, 0, "5/6"], ["O", "6c", 0.093, 0.6911, 0.2808], ["O", "6c", 0.1166, 0.7131, 0.792]], "relaxed_in": "PBE0", "starting_structure": "a measured one from the Crystallography Open Database", "before_relaxation": {"space_group": "P3_121", "cell": {"a": 4.993, "c": 11.366}, "sites": [["Ga", "3a", 0.4504, 0, "1/3"], ["As", "3b", 0.4499, 0, "5/6"], ["O", "6c", 0.091, 0.6915, 0.2859], ["O", "6c", 0.0955, 0.6965, 0.7912]]}}, "measured": ["Measured at 293 K: a = 4.993 Å and c = 11.366 Å (Revue de Chimie Minerale 20, 338, 1983; COD 1518033). The relaxed volume is 4.9% larger. In the measured cell, the relaxed fractional coordinates put every atom within 0.10 Å of its measured place."], "notes_on_the_results": {"notes": ["Relaxed GaAsO₄: space group P3_121, 18 atoms in the primitive cell, 14.29 Å³ per atom, 4.04 g/cm³", "Neighbours: Ga has 4 O at 1.83 Å [GaO₄ tetrahedron, angles 106 to 113°]. As has 4 O at 1.68 Å [AsO₄ tetrahedron]. O1 has 1 As at 1.68 Å and 1 Ga at 1.83 Å (As–O–Ga 132°). O2 has 1 As at 1.68 Å and 1 Ga at 1.83 Å (As–O–Ga 132°).", "Formation energy: −1.585 eV per atom, from α-Ga (space group Cmce), grey As (space group R-3m) and O₂ molecules.", "Magnetism: no moments.", "r²SCAN had relaxed the crystal to 13.75 Å³ per atom.", "Band gap (PBE0): 6.20 eV, indirect, from M to Γ. The least direct gap is 6.30 eV, at Γ. On this structure r²SCAN's gap is 4.17 eV, from K to Γ, and its least direct gap is 4.26 eV."]}, "run_times": {"this_calculation": ["r²SCAN single point, 4 runs (18 atoms): from 6 s (36 k-points) to 46 s (243 k-points) on 4 vCPUs, summing to 80 s.", "r²SCAN relaxation (18 atoms, 50 k-points, 5 steps): 36 s on 4 vCPUs (AMD EPYC 7R13).", "PBE0 relaxation (18 atoms, 36 k-points, 6 steps): 37 s on 16 vCPUs (AMD EPYC).", "r²SCAN single point with band energies (18 atoms, 50 k-points, bands at 52 k-points): 10 s on 16 vCPUs (AMD EPYC).", "r²SCAN single point with band energies (18 atoms, 50 k-points, bands at 22 k-points): 17 s on 4 vCPUs (AMD EPYC).", "PBE0 single point with band energies (18 atoms, 36 k-points, bands at 1 k-point): 40 s on 16 vCPUs (Intel Xeon).", "Together these used 32 vCPU-minutes."]}}